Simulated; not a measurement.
{"fragment": "CCHCO", "formula": "C3HO", "face": "Rh(111)", "about": "Part of a network of reactions for the thermal atomic layer deposition of Rh on itself. The slab was cut from the crystal at rev-vdW-DF2's lattice (a = 3.811 Å), and is 6.6 Å thick, with its lowest 50% of atoms held. In rev-vdW-DF2's tests of this slab with Cl, CO and an adatom, a finer k-mesh than the energies' moved an energy of adsorption by up to 0.01 eV (0.6%), a wider cell (where the site was the same) by 0.04 eV (2.1%), and more held layers by 0.06 eV (3.0%), where the percentages are of those energies' mean size. The clean slab has no moment in rev-vdW-DF2, but r²SCAN+rVV10 has a magnetic state that is 3 meV an atom lower, which isn't used.", "method": "Plane-wave PAW DFT. rev-vdW-DF2 made the structures and vibrations, from starts that learned potentials proposed, and r²SCAN+rVV10, optB88-vdW and RPBE are single points on those structures. optB88-vdW is close kin to rev-vdW-DF2, so their agreement shows little, and RPBE has no dispersion, so it binds large fragments too weakly. A star marks what is adsorbed. Each fragment is alone in its cell on a clean face, where a film that grows is crowded and rough. Energies are electronic, with no zero-point energy unless they say so. The slab is Rh64, with its lowest 32 atoms held, in a cell of 1.01 nm² by 22.5 Å, with a dipole correction. Its k-mesh is 2×2 shifted for structures and 3×3 shifted for energies, which are extrapolated from a Gaussian smearing of 0.2 eV. Each energy had a search for lower electronic states. rev-vdW-DF2's also tested for a magnet, and the other methods have spin only where it found one. Free molecules and solids were relaxed in rev-vdW-DF2 too, in cells and meshes of their own, and each method has one cutoff for them and the slab. Atoms count as bonded within 1.22 times the sum of their covalent radii plus 0.1 Å, and hollows of different stacking aren't told apart. Wavenumbers are with the slab held still, so by the reduced mass the stretch of a bond to one of its atoms is too low, by up to about half where that atom is much the lighter.", "search": "The learned potential PET-MAD relaxed 56 starts, which were made by docking it at random sites. It then tried 32 changes to the lowest. Another learned potential relaxed 96 more starts. DFT relaxed 4 of the proposed structures.", "known_errors": ["Against 9 binding energies of H, O and small molecules on Ru, Rh and Ir, derived from measurements, the mean absolute error was 0.33 eV (29% of the mean size) in rev-vdW-DF2, 0.49 (43%) in r²SCAN+rVV10, 0.33 (29%) in optB88-vdW and 0.29 (25%) in RPBE. In rev-vdW-DF2, all of them were too strong. RPBE's error is mostly that of NH₃ and two alkanes, which it binds too weakly or not at all. In rev-vdW-DF2, 7 differences between them of over 0.2 eV (0.61 on average) were 25% off, and 100% had the right sign. So rev-vdW-DF2 missed our pass mark (0.2 eV and 25%, with differences under 50% off and 85% right in sign). Trends between faces are barely tested. No measured case had a halogen, a precursor or a large ligand, or was on Mo or a compound.", "A random 75 early fragments were searched again, about three times as hard and from another seed. In rev-vdW-DF2 that found a state over 0.1 eV lower (3% of a mean formation energy) in 6 of them, by at most 0.8 eV. The larger ones among them had had about 50 to 65 starts on PET-MAD, where later ones have 112."], "first_starts_that_became_something_else_on_PET-MAD": {"CHCCO*": 1}, "formation_energy_eV": {"reaction": "3 CH4(g) + H2O(g) → CCHCO* + 6.5 H2(g)", "rev-vdW-DF2": 3.71, "r²SCAN+rVV10": 3.99, "optB88-vdW": 3.77, "RPBE": 5.05, "range": "1.34 eV, 32% of their mean size (0.28 eV without RPBE)", "signs": "agree"}, "in_rev-vdW-DF2": {"bonded": "C to 3 Rh (×2); C to 1 Rh; O to 1 Rh", "bonds_to_the_slab_Å": {"C1–Rh(s)": [1.94, 1.99, 2.07], "C2–Rh(s)": [2.2], "C4–Rh(s)": [2.05, 2.24, 2.5], "O5–Rh(s)": [2.15]}, "own_bonds_Å": {"C1–C2": 1.43, "C2–H3": 1.1, "C2–C4": 1.46, "C4–O5": 1.28}, "bader_charge_e": -0.69, "bader_charges_e": {"C1": -0.32, "C2": -0.05, "H3": 0.09, "C4": 0.59, "O5": -1.01}, "work_function_eV": {"clean": 5.43, "with_it": 5.33}, "d_band_centre_of_the_bonded_atoms_when_clean_eV": -1.77, "largest_move_of_a_slab_atom_Å": 0.15, "wavenumbers_cm-1": "171 219 292 300 419 441 475 545 614 804 1009 1121 1258 1320 3037", "poses_and_their_eV_above_it_on_the_structures_mesh": [["C to 3 Rh (×2); C to 1 Rh; O to 1 Rh", 0.0], ["C to 3 Rh; C to 1 Rh (×2)", 0.02], ["C to 3 Rh; C to 1 Rh (×2)", 0.08], ["C to 3 Rh (×2); C to 1 Rh; O to 1 Rh", 0.08]], "structure_Å": "C1 0.00 0.00 1.25; C2 0.24 1.12 2.10; H3 -0.41 1.40 2.93; C4 1.29 2.03 1.66; O5 1.39 3.23 2.11; Rh(s) -1.48 -0.75 0.15; Rh(s) 1.30 -0.80 0.04; Rh(s) -0.19 1.66 0.02; Rh(s) 2.57 1.58 0.12; Rh(s) 1.25 3.98 0.09"}, "run_times": ["a search for a fragment's poses with the learned potential PET-MAD (69 atoms): 192 s on 16 vCPUs (AMD EPYC).", "relaxations with a learned potential, and not DFT (69 atoms): 25 s on one shared H100.", "rev-vdW-DF2 relaxation of a slab, 5 runs (64 to 69 atoms): 27 to 95 s each on 16 vCPUs (AMD EPYC).", "rev-vdW-DF2 single point on a slab, with a search for lower electronic states, 4 runs (64 to 69 atoms): 21 to 316 s each on 16 vCPUs (AMD EPYC).", "r²SCAN+rVV10 single point on a slab, with a search for lower electronic states, 2 runs (64 to 69 atoms): 103 to 118 s each on 16 vCPUs (AMD EPYC).", "optB88-vdW single point on a slab, with a search for lower electronic states, 2 runs (64 to 69 atoms): 43 to 44 s each on 16 vCPUs (AMD EPYC).", "RPBE single point on a slab, with a search for lower electronic states, 2 runs (64 to 69 atoms): 26 to 37 s each on 16 vCPUs (AMD EPYC).", "rev-vdW-DF2 force constants of an adsorbate by finite differences in the DFT code (69 atoms): 335 s on 16 vCPUs (AMD EPYC)."]}